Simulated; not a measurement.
{"formula": "Ca2TiO4", "space_group": "I4/mmm", "property": "phonon spectrum", "method": {"name": "harmonic phonons by finite displacements in r²SCAN", "program": "Our DFT code for the forces and phonopy 4.13 for the interpolation, with our own scripts for the force constants and sums", "known_error": "In our tests of r²SCAN, 11 of 136 crystals with a measured structure had an imaginary mode, and in 7 crystals whose lowest mode was at 20i to 73i cm⁻¹, VASP's lay within 9 cm⁻¹ of it."}, "notes": ["The force constants are from frozen waves at 10 distinct wavevectors, on a superlattice that is at least 10 Å across.", "The LO–TO splitting is from Born charges and ε∞ found by perturbation theory in our DFT code with r²SCAN.", "The optical frequencies at Γ are without the shift of the longitudinal modes.", "The zone's boundary is listed only where a wave doubles the cell.", "The dispersion's lines are in the reciprocal axes of the conventional cell, and run from Γ up to the wave that doubles the primitive cell. A point with * is interpolated, which is least sure for the lowest branches, and can make a real mode imaginary. At ζ = 0 the longitudinal modes have their shift for that direction.", "A negative frequency is an imaginary one.", "Wavevectors q are in the reciprocal axes of the conventional cell.", "The remaining notes are on the crystal's structure and ground state.", "The gap in r²SCAN is typically 20 to 30% too narrow, by our tests."], "caution": "Some of these results are doubtful; see the notes after them.", "structure": {"cell": {"a": 3.817, "c": 11.887}, "sites": [["Ca", "4e", 0, 0, 0.3538], ["Ti", "2a", 0, 0, 0], ["O", "4c", 0, 0.5, 0], ["O", "4e", 0, 0, 0.1657]], "relaxed_in": "r²SCAN", "starting_structure": "a calculated one from the Materials Project"}, "values": {"has_imaginary_modes": true, "most_imaginary_frequency_cm-1": -142, "most_imaginary_at": "q = (1/2, 1/2, 1/2)", "highest_frequency_cm-1": 896, "optical_frequencies_at_gamma_cm-1": [45, 45, 109, 109, 194, 194, 232, 232, 252, 272, 281, 281, 313, 348, 527, 623, 623, 623], "highest_longitudinal_frequency_at_gamma_cm-1": 824, "frequencies_at_zone_boundary_cm-1": {"q = (1/2, 1/2, 0)": [-142, -142, -66, 54, 96, 160, 189, 212, 226, 252, 301, 308, 407, 428, 465, 493, 510, 517, 528, 624, 896], "q = (1/2, 0, 1/2)": [36, 61, 105, 122, 146, 167, 186, 213, 232, 251, 268, 277, 288, 324, 420, 428, 499, 548, 577, 600, 845], "q = (0, 0, 1)": [62, 62, 91, 91, 115, 115, 187, 214, 214, 224, 224, 244, 255, 255, 258, 270, 480, 623, 623, 658, 708]}, "dispersion_cm-1": {"(ζ, 0, 0)": {"ζ = 0": [0, 0, 0, 45, 109, 109, 157, 194, 207, 232, 252, 272, 281, 281, 313, 348, 452, 527, 623, 623, 824], "ζ = 1/4*": [66, 81, 95, 104, 113, 156, 168, 186, 223, 252, 256, 268, 275, 323, 368, 374, 488, 520, 593, 619, 851], "ζ = 1/2": [-34, 72, 108, 118, 148, 181, 190, 204, 213, 251, 253, 286, 321, 324, 395, 435, 516, 531, 581, 600, 845], "ζ = 7/12*": [-47, 62, 109, 115, 153, 183, 196, 202, 226, 240, 254, 282, 309, 317, 386, 449, 494, 549, 574, 605, 846], "ζ = 3/4*": [36, 88, 97, 101, 151, 153, 187, 213, 227, 242, 250, 257, 269, 280, 344, 400, 469, 571, 600, 621, 821], "ζ = 1": [62, 62, 91, 91, 115, 115, 187, 214, 214, 224, 224, 244, 255, 255, 258, 270, 480, 623, 623, 658, 708]}, "(ζ, ζ, 0)": {"ζ = 0": [0, 0, 0, 45, 109, 109, 157, 194, 207, 232, 252, 272, 281, 281, 313, 348, 452, 527, 623, 623, 824], "ζ = 1/8*": [47, 70, 93, 96, 104, 108, 178, 188, 218, 222, 245, 284, 303, 317, 338, 360, 464, 523, 605, 626, 843], "ζ = 1/4": [49, 67, 76, 113, 129, 142, 166, 174, 204, 208, 320, 321, 352, 379, 387, 388, 488, 513, 572, 630, 874], "ζ = 3/8*": [-98, -78, -46, 63, 109, 136, 183, 199, 219, 236, 313, 316, 398, 418, 437, 476, 499, 500, 548, 627, 891], "ζ = 1/2": [-142, -142, -66, 54, 96, 160, 189, 212, 226, 252, 301, 308, 407, 428, 465, 493, 510, 517, 528, 624, 896]}, "(0, 0, ζ)": {"ζ = 0": [0, 0, 0, 45, 45, 109, 109, 194, 194, 232, 232, 272, 273, 281, 281, 313, 485, 623, 623, 623, 741], "ζ = 1/4*": [30, 30, 55, 55, 61, 108, 108, 195, 195, 232, 232, 267, 271, 278, 278, 310, 485, 623, 623, 627, 737], "ζ = 1/2": [46, 46, 81, 81, 104, 104, 119, 199, 199, 232, 232, 251, 270, 270, 271, 298, 484, 623, 623, 637, 728], "ζ = 3/4*": [57, 57, 93, 93, 108, 108, 167, 206, 206, 229, 229, 240, 260, 260, 270, 278, 481, 623, 623, 650, 715], "ζ = 1": [62, 62, 91, 91, 115, 115, 187, 214, 214, 224, 224, 244, 255, 255, 258, 270, 480, 623, 623, 658, 708]}}, "density_of_states": {"bin_width_cm-1": 50, "percent_of_modes": [2, 9, 11, 11, 11, 9, 6, 5, 6, 5, 5, 5, 6, 0, 0, 0, 1, 3], "percent_imaginary": 4.4}, "mean_frequency_cm-1": null, "zero_point_energy_meV_per_atom": null, "vibrational_entropy_J_per_K_mol_atoms": null, "isochoric_heat_capacity_J_per_K_mol_atoms": null}, "ground_state": {"method": "r²SCAN", "program": "our DFT code", "energy_above_hull_meV_per_atom": 43, "magnetic_order": "none"}, "notes_on_the_results": {"notes": ["There are imaginary modes at 5 of the 10 wavevectors that were calculated. The lowest calculated mode is 142i cm⁻¹ at q = (1/2, 1/2, 1/2). It has 100% of its kinetic energy on O, and moves the atoms mostly perpendicular to c. O moves furthest. So the crystal would distort at 0 K, unless zero-point motion prevents it. Heat can make such a structure stable, which harmonic phonons can't show.", "The sums over the modes don't count as values, since they need every mode to be real. With every imaginary mode, which is 4.4% of all, taken as a real one of the same size, the sums over the zone give a mean frequency of 313 cm⁻¹, a zero-point energy of 58.1 meV per atom, and at 298 K an entropy of 23.9 and a heat capacity of 20.1 J/(K·mol of atoms). The lowest gap in the spectrum runs from 658 to 708 cm⁻¹.", "The remaining notes are on the crystal's structure and ground state.", "The crystal lies 43 meV per atom above another structure of this formula, one built by analogy with a form of Ca₂GeO₄, in space group Pnma."]}, "run_times": {"this_property": ["Our DFT code, r²SCAN single point, 25 runs: from 6 s (7 atoms, 256 k-points) to 40 s (14 atoms, 128 k-points) on 4 vCPUs (AMD EPYC), summing to 9.8 min.", "Our DFT code, r²SCAN single point, 24 runs (28 atoms, 64 k-points): 19 to 37 s each on 16 vCPUs, summing to 9.4 min.", "Our DFT code, r²SCAN DFPT permittivity and Born charges with their ground state (7 atoms, 200 k-points, further k-points of its own for the field's response): 23 s on 4 vCPUs (AMD EPYC).", "phonopy, phonon spectrum and thermal properties from given force constants (7 atoms): 2 s on 4 vCPUs (Intel Xeon).", "phonopy, phonon density of states from given force constants (7 atoms): 2 s on 4 vCPUs (Intel Xeon).", "phonopy, phonon dispersion from given force constants (7 atoms): 1 s on 4 vCPUs (Intel Xeon).", "Together these used 3.2 vCPU-hours."]}}